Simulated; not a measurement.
{"material": "P6/mmm NbAu₂(11-20) on P6/mmm YSi₂(10-10)", "family": "joints between two conductors", "design": {"substrate": "YSi2 P6/mmm", "film": "NbAu2", "fit": 1}, "method": "One abrupt interface between two stoichiometric slabs in vacuum, at 0 K, with the film strained to the substrate. Indices are on the axes of each space group's standard setting. Each crystal was relaxed beforehand in r²SCAN+rVV10 in VASP. The learned potential PET-MAD ranked its faces and endings, and with D3 chose the arrangement, and but for magnetic metals and some other magnets set the film's thinning and inner displacements and each slab's far face, which DFT holds as they are. r²SCAN+rVV10 in our DFT code (PAW, 480 eV, dipole correction) relaxed up to 6 Å on each side of the interface, and the same atoms of each slab alone, for up to three pairs of endings. The values are those of the pair with the highest work of separation less the cost of its two cuts, which is the potential's less what the bare slabs gain in DFT.", "check_against_measurements": {"summary": "The works were compared with published values for 30 pairs. The 6 pairs of solid elements, whose values rest on estimated surface energies, were 0.27 J/m² off (root mean square), but the 24 of a metal on a carbide, nitride or boride, mostly measured as liquid drops and then raised by 28% (the median by which the solid metals' calculated surface energies exceed their liquids' measured surface tensions), were 1.3 J/m² too high on average, and their differences hardly beat predicting none (1.15 against 1.26 J/m²). The work functions of 41 faces, nearly all of elements, were 0.31 eV off, and 0.11 eV too low on average. Works between other compounds, and the distance, are unchecked. About a fifth of the library was added after this comparison: most of its magnets, ordered alloys and semimetals, every crystal of over 24 atoms, and those with Pr, Nd or a noble gas.", "properties": {"work of separation": {"bar": "missed, with an error in a change of 1.18 J/m², against a bar of 0.45 and 1.44 for predicting no change", "least_change_taken_as_resolved": "1.45 J/m²"}, "contact potential": {"bar": "missed, with an error in a change of 0.41 eV, against a bar of 0.30 and 0.82 for predicting no change", "least_change_taken_as_resolved": "0.45 eV"}}}, "warnings": ["Nothing tests how far the two crystals would react in time, or whether this interface could be grown. Other faces, endings or oxygen contents can give very different values."], "substrate": {"formula": "YSi2", "space_group": "P6/mmm", "lattice_lengths_A": [4.067, 4.067, 3.975], "face": "(10-10)", "cells_in_the_ending": 1, "outer_planes_before_relaxing": "Si, Y at 1.2 Å, Si at 2.3 Å", "on_the_relaxed_bare_face": "each element's outermost atom lies at a depth of 0.0 Å for Si and 1.1 Å for Y", "bare_work_function_eV": 4.56}, "film": {"formula": "NbAu2", "space_group": "P6/mmm", "lattice_lengths_A": [4.65, 4.65, 2.733], "face": "(11-20)", "cells_in_the_ending": 1, "outer_planes_before_relaxing": "NbAu₂, NbAu₂ at 2.3 Å", "on_the_relaxed_bare_face": "each element's outermost atom lies at a depth of 0.0 Å for Au and 0.3 Å for Nb", "note": "The lattice lengths are the unstrained crystal's, and the bare levels the strained film's.", "bare_work_function_eV": 5.21}, "fit": "3 cells of NbAu₂(11-20) on 4 of YSi₂(10-10), with [1-100] along [0001], in 64.7 Å² and 93 atoms; the film is strained by −0.8% and −1.3% in the plane and +1.1% along its normal", "values": {"work_of_separation_J_per_m2": 2.96, "shortest_distance_across_A": 2.35, "contact_potential_eV": 0.66}, "standard_errors": {}, "definitions": {"work_of_separation_J_per_m2": "The energy to part the interface into two relaxed slabs, with the film still strained.", "shortest_distance_across_A": "The shortest distance between an atom of the substrate and one of the film.", "contact_potential_eV": "The film's work function less the substrate's, on the bare faces that join."}, "search": ["the learned potential PET-MAD, with D3's dispersion, relaxed 32 placings, and has a work of separation of 2.90 J/m² for this one", "YSi₂ ends, before relaxing and in one cell of its face, in Si, Y at 1.2 Å, Si at 2.3 Å", "NbAu₂ ends, before relaxing and in one cell of its face, in NbAu₂, NbAu₂ at 2.3 Å"], "other_endings": [], "bonding": "shortest distance across 2.35 Å (Au–Si, the film's atom first); contacts within 1.17 times their covalent radii and 0.7 Å of both atoms' shortest: Au–Si 9.3 per nm² at 2.35–2.47 Å, Nb–Si 9.3 per nm² at 2.57–2.68 Å", "structure": {"cell_A": [[7.951, 0.0, 0.0], [0.0, 8.133, 0.0], [0.0, 0.0, 38.4]], "symbols": "Si Y Si Si Y Si Si Y Si Si Y Si Si Y Si Si Y Si Si Y Si Si Y Si Si Y Si Si Y Si Si Y Si Si Y Si Si Y Si Si Y Si Si Y Si Si Y Si Nb Au Au Nb Au Au Nb Au Au Nb Au Au Nb Au Au Nb Au Au Nb Au Au Nb Au Au Nb Au Au Nb Au Au Nb Au Au Nb Au Au Nb Au Au Nb Au Au Nb Au Au", "substrate_atoms": 48, "positions_from_the_learned_potential_A": [[1.99, 4.06, 7.13], [0.0, 2.03, 8.22], [1.99, 8.13, 9.41], [1.99, 2.03, 10.61], [7.95, 8.13, 11.81], [1.99, 2.03, 12.93], [1.99, 4.07, 14.1], [7.95, 2.04, 15.28], [2.04, 0.06, 16.45], [2.0, 2.04, 17.75], [7.94, 7.94, 18.54], [1.18, 2.05, 19.95], [1.99, 8.13, 7.13], [0.0, 6.1, 8.22], [1.99, 4.06, 9.41], [1.99, 6.1, 10.61], [7.95, 4.07, 11.81], [1.99, 6.1, 12.93], [1.99, 8.13, 14.1], [7.95, 6.1, 15.25], [2.04, 4.03, 16.45], [2.13, 6.11, 17.56], [7.95, 4.29, 18.55], [1.92, 6.12, 19.84], [5.96, 4.06, 7.13], [3.98, 2.03, 8.22], [5.96, 8.13, 9.41], [5.96, 2.03, 10.61], [3.97, 8.13, 11.81], [5.96, 2.03, 12.93], [5.96, 4.07, 14.1], [3.97, 2.04, 15.22], [5.92, 0.05, 16.45], [5.94, 2.04, 17.74], [3.97, 0.08, 18.89], [6.74, 2.05, 19.94], [5.96, 8.13, 7.13], [3.98, 6.1, 8.22], [5.96, 4.06, 9.41], [5.96, 6.1, 10.61], [3.97, 4.07, 11.81], [5.96, 6.1, 12.93], [5.96, 8.13, 14.1], [3.97, 6.1, 15.19], [5.91, 4.03, 16.45], [5.81, 6.11, 17.56], [3.97, 4.01, 18.89], [6.02, 6.11, 19.84], [7.93, 0.69, 30.92], [5.38, 2.05, 31.27], [2.54, 2.05, 31.26], [3.96, 0.69, 28.86], [1.33, 2.05, 28.76], [6.58, 2.05, 28.77], [7.93, 0.7, 26.44], [5.29, 2.06, 26.44], [2.62, 2.05, 26.44], [3.96, 0.68, 24.09], [1.31, 2.05, 24.14], [6.59, 2.05, 24.13], [7.93, 0.69, 21.91], [5.27, 2.05, 21.77], [2.65, 2.05, 21.79], [7.93, 3.4, 30.92], [5.38, 4.76, 31.27], [2.54, 4.77, 31.26], [3.96, 3.4, 28.86], [1.33, 4.76, 28.76], [6.58, 4.76, 28.77], [7.93, 3.41, 26.44], [5.29, 4.77, 26.44], [2.62, 4.77, 26.44], [3.96, 3.42, 24.09], [1.32, 4.77, 24.1], [6.6, 4.76, 24.11], [7.93, 3.4, 21.91], [5.31, 4.73, 21.73], [2.6, 4.73, 21.72], [7.93, 6.12, 30.92], [5.38, 7.47, 31.27], [2.54, 7.48, 31.26], [3.96, 6.12, 28.86], [1.33, 7.47, 28.76], [6.58, 7.47, 28.77], [7.93, 6.12, 26.44], [5.29, 7.48, 26.44], [2.62, 7.48, 26.44], [3.96, 6.11, 24.1], [1.32, 7.47, 24.11], [6.59, 7.46, 24.11], [7.94, 6.11, 21.63], [5.32, 7.5, 21.72], [2.61, 7.5, 21.73]], "relaxed_positions_A": [[1.99, 4.06, 7.13], [0.0, 2.03, 8.22], [1.99, 8.13, 9.41], [1.99, 2.03, 10.61], [7.95, 8.13, 11.81], [1.99, 2.03, 12.93], [1.99, 4.07, 14.1], [7.95, 2.04, 15.22], [2.04, 0.06, 16.45], [2.04, 2.04, 17.81], [7.95, 7.98, 18.49], [1.18, 2.05, 19.95], [1.99, 8.13, 7.13], [0.0, 6.1, 8.22], [1.99, 4.06, 9.41], [1.99, 6.1, 10.61], [7.95, 4.07, 11.81], [1.99, 6.1, 12.93], [1.99, 8.13, 14.1], [7.95, 6.1, 15.19], [2.04, 4.02, 16.45], [2.14, 6.11, 17.6], [7.95, 4.25, 18.49], [1.86, 6.11, 19.85], [5.96, 4.06, 7.13], [3.98, 2.03, 8.22], [5.96, 8.13, 9.41], [5.96, 2.03, 10.61], [3.97, 8.13, 11.81], [5.96, 2.03, 12.93], [5.96, 4.07, 14.1], [3.98, 2.04, 15.17], [5.9, 0.05, 16.45], [5.9, 2.04, 17.79], [3.97, 0.05, 18.87], [6.74, 2.05, 19.94], [5.96, 8.13, 7.13], [3.98, 6.1, 8.22], [5.96, 4.06, 9.41], [5.96, 6.1, 10.61], [3.97, 4.07, 11.81], [5.96, 6.1, 12.93], [5.96, 8.13, 14.1], [3.97, 6.1, 15.2], [5.9, 4.03, 16.45], [5.81, 6.11, 17.6], [3.97, 4.04, 18.87], [6.08, 6.11, 19.85], [7.94, 0.69, 30.94], [5.38, 2.04, 31.28], [2.55, 2.05, 31.28], [3.96, 0.69, 28.88], [1.34, 2.04, 28.78], [6.58, 2.04, 28.79], [7.94, 0.69, 26.46], [5.3, 2.05, 26.46], [2.63, 2.05, 26.46], [3.96, 0.67, 24.08], [1.32, 2.05, 24.14], [6.6, 2.05, 24.14], [7.94, 0.65, 21.88], [5.28, 2.05, 21.78], [2.64, 2.05, 21.78], [7.94, 3.4, 30.94], [5.38, 4.75, 31.28], [2.55, 4.76, 31.28], [3.96, 3.4, 28.88], [1.34, 4.75, 28.78], [6.58, 4.75, 28.79], [7.94, 3.4, 26.46], [5.3, 4.76, 26.46], [2.63, 4.76, 26.46], [3.96, 3.42, 24.08], [1.32, 4.76, 24.12], [6.6, 4.76, 24.12], [7.94, 3.44, 21.88], [5.3, 4.74, 21.75], [2.62, 4.74, 21.75], [7.94, 6.11, 30.94], [5.38, 7.47, 31.28], [2.55, 7.47, 31.28], [3.96, 6.11, 28.88], [1.34, 7.47, 28.78], [6.58, 7.46, 28.79], [7.94, 6.11, 26.46], [5.3, 7.47, 26.46], [2.63, 7.47, 26.46], [3.96, 6.11, 24.18], [1.32, 7.47, 24.12], [6.6, 7.47, 24.12], [7.94, 6.11, 21.62], [5.3, 7.49, 21.75], [2.62, 7.49, 21.75]], "largest_force_eV_per_A": 0.031}, "run_times": ["structure search with the learned potential PET-MAD and D3 (93 atoms): 147 s on 16 vCPUs (AMD EPYC).", "r²SCAN+rVV10 relaxation of a slab in our DFT code, 3 runs (45 to 93 atoms): 53 to 128 s each on 16 vCPUs (AMD EPYC, Intel Xeon).", "r²SCAN+rVV10 single point of a slab in our DFT code, 3 runs (45 to 93 atoms): 32 to 154 s each on 16 vCPUs (AMD EPYC)."]}